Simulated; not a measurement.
{"formula": "BaGd2Si3O10", "space_group": "P2_1/m", "property": "electronic permittivity and Born charges", "method": {"name": "HSE06 perturbation theory, with the ions held, on the structure from r²SCAN, in its magnetic order", "program": "dft", "known_error": "In our tests of HSE06 on 15 magnetic insulators, beside four in which it gave no value or didn't finish, the electronic permittivity was typically 6% from the measured one, and no crystal's mean error was much over 10%, except in two compounds of Eu, whose values were 20 and 51% too high."}, "notes": ["The indices and the reflectance, at normal incidence, hold well below the gap and above the vibrations, and the polarisability is by Clausius and Mossotti's relation. A single permittivity is a mean over directions, and the single index and the reflectance follow from the mean electronic permittivity. The principal indices are listed lowest first, and the birefringence is their spread.", "Tensors have x along a and y in the plane of a and b, and a Born tensor is that of the atom at its site's listed position, with a row for each direction of the field. An element's sites are numbered in the structure's order.", "The structure's stability wasn't tested in HSE06.", "The remaining notes are on the crystal's structure and ground state.", "The gap in r²SCAN is typically 20 to 30% too narrow, by our tests.", "r²SCAN can choose the wrong magnetic order, or give one to a crystal that really has none."], "values": {"electronic_permittivity": 3.0, "refractive_index": 1.73, "principal_refractive_indices": [1.718, 1.732, 1.745], "birefringence": 0.026, "reflectance_below_the_gap": 0.072, "electronic_polarisability_Å3_per_formula_unit": 21.2, "electronic_permittivity_tensor": [[3.03, 0, -0.02], [0, 2.95, 0], [-0.02, 0, 3.01]], "born_charges_e": [{"site": "Ba", "mean": 2.7, "tensor": [[2.81, 0, -0.07], [0, 2.8, 0], [-0.07, 0, 2.49]]}, {"site": "Gd", "mean": 3.82, "tensor": [[3.98, 0.08, -0.04], [0.01, 3.58, 0.02], [-0.08, 0.06, 3.9]]}, {"site": "Si1", "mean": 3.33, "tensor": [[3.29, 0, 0.2], [0, 3.26, 0], [-0.06, 0, 3.44]]}, {"site": "Si2", "mean": 3.28, "tensor": [[3.15, -0.21, -0.18], [0.17, 3.25, -0.02], [0.03, -0.28, 3.44]]}, {"site": "O1", "mean": -2.03, "tensor": [[-2.46, 0, -0.47], [0, -1.93, 0], [-0.46, 0, -1.71]]}, {"site": "O2", "mean": -2.06, "tensor": [[-2.36, 0, 0.42], [0, -2.17, 0], [0.51, 0, -1.65]]}, {"site": "O3", "mean": -2.1, "tensor": [[-2.2, -0.43, 0.53], [-0.45, -1.76, -0.17], [0.49, -0.12, -2.32]]}, {"site": "O4", "mean": -2.07, "tensor": [[-1.71, 0.3, 0.13], [0.27, -1.59, 0.23], [0.07, 0.33, -2.92]]}, {"site": "O5", "mean": -1.97, "tensor": [[-2.25, -0.58, -0.27], [-0.56, -2.22, 0.01], [-0.23, -0.01, -1.45]]}, {"site": "O6", "mean": -1.92, "tensor": [[-1.6, 0.33, -0.22], [0.4, -2.24, 0.74], [-0.24, 0.67, -1.93]]}]}, "structure": {"cell": {"a": 5.451, "b": 12.248, "c": 6.94, "beta": 106.4}, "sites": [["Ba", "2e", 0.2361, 0.25, 0.4841], ["Gd", "4f", 0.1612, 0.5976, 0.1872], ["Si", "2e", 0.4148, 0.25, 0.0113], ["Si", "4f", 0.3047, 0.5638, 0.7146], ["O", "2e", 0.1243, 0.25, 0.8662], ["O", "2e", 0.6207, 0.25, 0.8839], ["O", "4f", 0.1027, 0.5538, 0.8492], ["O", "4f", 0.1684, 0.626, 0.5073], ["O", "4f", 0.4253, 0.0531, 0.6878], ["O", "4f", 0.4505, 0.1428, 0.1593]], "relaxed_in": "r²SCAN", "starting_structure": "a measured one from the Crystallography Open Database"}, "ground_state": {"method": "r²SCAN", "program": "dft", "energy_above_hull_meV_per_atom": 4, "magnetic_order": "antiferromagnetic"}, "run_times": {"this_property": ["HSE06 single point (32 atoms, 6 k-points, spin-polarised): 58 s on 16 vCPUs (Intel Xeon).", "HSE06 DFPT permittivity and Born charges with their ground state (32 atoms, 6 k-points, further k-points of its own for the field's response, spin-polarised): 5.7 min on 32 vCPUs (AMD EPYC).", "Together these used 3.3 vCPU-hours."]}}